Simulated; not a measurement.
{"formula": "MgCdTe2", "space_group": "I-42d", "property": "large polarons", "method": {"name": "r²SCAN+rVV10, by Fröhlich's model and Feynman's solution of it, from the band masses, the Born charges and the vibrations at Γ, with the response to a field in r²SCAN", "program": "dft", "known_error": "In our tests on six simple semiconductors and halides, the electrons' coupling lay within 20% of the value that follows from measurements in five (listed by Devreese, arXiv:cond-mat/0004497) and was half of it in CuCl (whose measured phonon we took from memory), and holes, edges of d or f bands and compounds of Pb, Bi or Po weren't tested."}, "notes": ["Spin–orbit coupling is left out. Where the edge is made of the p, d or f levels of Te, it can change a mass severalfold, and the other values change with the mass.", "Masses are in electron masses, at the polar phonons' energy from each band edge, and α is the Fröhlich coupling. The model leaves out short-range forces, which can trap a carrier whatever its α.", "The remaining notes are on the crystal's structure and ground state.", "The gap in r²SCAN+rVV10 is typically 20 to 30% too narrow, by our tests.", "With spin–orbit coupling a gap in r²SCAN+rVV10 is usually too narrow, so it needn't be nearer the real one than the gap without."], "structure": {"cell": {"a": 6.471, "c": 12.977}, "sites": [["Mg", "4a", 0, 0, 0], ["Cd", "4b", 0, 0, 0.5], ["Te", "8d", 0.2441, 0.25, 0.125]], "relaxed_in": "r²SCAN+rVV10", "starting_structure": "a calculated one from the Materials Project"}, "values": {"electron_frohlich_coupling": 0.481, "electron_polaron_binding_meV": 12, "electron_polaron_mass_m_e": 0.17, "hole_frohlich_coupling": 1.06, "hole_polaron_binding_meV": 27, "hole_polaron_mass_m_e": 0.94, "mean_longitudinal_polar_phonon_meV": 25}, "ground_state": {"method": "r²SCAN+rVV10", "program": "dft", "energy_above_hull_meV_per_atom": 3, "magnetic_order": "none"}, "notes_on_the_results": {"notes": ["ε∞ is 6.01 and ε₀ is 8.63, and 1/ε∞ − 1/ε₀, as a mean over directions, is 0.0504. The longitudinal polar modes that screen most lie between 17 and 34 meV.", "Electrons, at Γ: the conductivity mass is 0.16, and α uses ⟨√m⟩² = 0.16. Summed over the polar modes, α is 0.48, and with a mean phonon of 25 meV the length √(ħ/2mω) is 31.2 Å. The polaron is bound by 12.0 meV, and its mass is 0.17.", "Holes, at Γ: the conductivity mass is 0.77, and α uses ⟨√m⟩² = 0.78, over 3 bands. Summed over the polar modes, α is 1.06, and with a mean phonon of 25 meV the length √(ħ/2mω) is 14.1 Å. The polaron is bound by 26.7 meV, and its mass is 0.94. By direction and band, the masses run from about 0.14 to 2.8 or more, so one mass stands for them only roughly."]}, "run_times": {"this_property": ["r²SCAN+rVV10 finite-difference Γ-point phonons with their ground state (8 atoms, 75 k-points): 41 s on 16 vCPUs (AMD EPYC).", "r²SCAN DFPT permittivity and Born charges with their ground state (8 atoms, 75 k-points, 75-point k-mesh for the density and further k-points of its own for the field's response): 31 s on 16 vCPUs (AMD EPYC).", "r²SCAN+rVV10 single point with band energies (8 atoms, 32 k-points, bands at 49 k-points): 20 s on 4 vCPUs (AMD EPYC).", "Together these used 21 vCPU-minutes."]}}